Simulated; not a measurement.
{"material": "amorphous Bi₅₉Nb₄₁ oxide", "family": "optical oxide films and glasses", "design": {"base": "Bi", "second": "Nb", "second_percent": 41, "third": null, "third_percent": 0, "fourth": null, "fourth_percent": 0}, "nominal_atomic_percent": {"Bi": 20.27, "Nb": 14.09, "O": 65.64}, "method": "One cell of this glass, which learned potentials quenched from the melt and DFT then relaxed. One cell's values scatter about the glass's. Springs kept the hot anions from pairing. So fast a quench leaves more disorder than a real glass has, and the composition may really crystallise or unmix. VASP then calculated the cells in r²SCAN+rVV10 at one k-point, without spin. A cell counts as relaxed if no force is over 0.15 eV/Å. A learned potential proposes how the ions follow a strain or a field, and directions in which it slides are pinned. That can leave one cell's modulus a fifth too high. The moduli are Voigt's averages, an upper bound. Neighbours are counted within 1.32 times the cation's usual distance to its three nearest anions, and their means are over the cations. The mean bond length averages each kind of bond's median. The formation energy is from the elements' crystals and molecules, whose runs had their own cutoff and k-meshes, with no correction. The electrons' responses are plain r²SCAN's. ε∞ and the Born charges are from our DFT code, by perturbation theory on a 3×3×3 mesh, and the ions' part of κ from its r²SCAN+rVV10 forces at one k-point. For the charges and the ions' part, our DFT code first relaxed each cell's atoms and volume again, in r²SCAN+rVV10. ε∞, the other values and any relaxed structure shown are of the cells as VASP had relaxed them. The spectrum is VASP's, of independent electrons on a 2×2×2 mesh, with the empty bands raised by HSE06's shift. Tauc's line is fitted where α is 30,000 to 200,000 per cm, and no gap is given where it ends well below the cells' lowest transitions. The index is at 633 nm, from our DFT code's ε∞, with that spectrum's dispersion.", "check_against_measurements": {"summary": "Against measurements on dense films and bulk glasses of oxides and oxynitrides, this method's mean error, and its root-mean-square error in a change, were: density 1% low and 5% (45 cases); Young's modulus 18% low and 21% (29 cases); index 1% high and 3% (34 cases); dielectric constant κ 3% low and 37% (76 cases); Tauc gap 13% low and 23% (31 cases, and 1 with no value). Over amorphous materials of all sorts, they were 1% high and 2% for 50 bond lengths, and 1% high and 13% for 53 coordination numbers. No formation energy or thermal conductivity was compared. Those cases had ε∞, the Born charges and the forces from VASP, so the index and κ with our DFT code's haven't been compared with measurements.", "properties": {"density": {"bar": "met", "least_change_taken_as_resolved": "12%"}, "Young's modulus": {"bar": "missed, with an error in a change of 21% (23% among films), against a bar of 11% and 64% for predicting no change", "least_change_taken_as_resolved": "26%"}, "refractive index": {"bar": "missed, with an error in a change of 4.1% among films, against a bar of 3.5% and 19% for predicting no change", "least_change_taken_as_resolved": "7%"}, "dielectric constant κ": {"bar": "missed, with an error in a change of 37% (45% among films), against a bar of 15% and 90% for predicting no change", "least_change_taken_as_resolved": "57%"}, "Tauc gap": {"bar": "missed, with an error in a change of 23%, against a bar of 9% and 39% for predicting no change", "least_change_taken_as_resolved": "26%"}, "mean bond length": {"bar": "missed, with an error in a change of 2.7% among films, against a bar of 2% and 22% for predicting no change", "least_change_taken_as_resolved": "4%"}, "mean coordination number": {"bar": "missed, with an error in a change of 13% (15% among films), against a bar of 10% and 69% for predicting no change", "least_change_taken_as_resolved": "17%"}}}, "atoms_in_the_cell": {"Bi": 20, "Nb": 14, "O": 65}, "density_g_per_cm3": 7.342, "youngs_modulus_gpa": 60.439, "mean_coordination": 5.853, "mean_bond_length_angstrom": 2.2, "formation_energy_ev_per_atom": -2.12, "static_dielectric_constant": 33.202, "refractive_index": 2.392, "tauc_gap_ev": 3.652, "bulk_modulus_gpa": 49.193, "shear_modulus_gpa": 23.331, "electronic_dielectric_constant": 5.366, "hse06_gap_between_levels_at_gamma_ev": 3.832, "failures": [], "structure_from_the_learned_potential": {"cubic_cell_side_angstrom": 11.728, "positions_angstrom": {"Bi": [[0.796, 7.751, 5.846], [8.666, 2.999, 4.108], [4.348, 1.4, 3.308], [7.254, 3.468, 9.788], [3.827, 4.847, 3.695], [10.791, 4.258, 0.464], [4.714, 7.945, 1.846], [9.449, 5.177, 7.149], [11.126, 7.325, 10.83], [8.768, 8.335, 5.152], [3.566, 4.631, 11.372], [4.871, 0.913, 11.02], [0.945, 3.69, 8.957], [6.406, 9.45, 10.334], [2.022, 1.61, 6.049], [1.399, 7.41, 1.955], [11.024, 11.13, 4.384], [1.143, 11.288, 9.089], [1.285, 1.25, 0.53], [6.983, 0.431, 7.813]], "Nb": [[10.336, 1.576, 7.217], [9.706, 11.002, 10.902], [6.153, 3.625, 1.465], [5.925, 10.183, 4.43], [3.031, 8.065, 10.4], [4.917, 3.423, 7.008], [10.207, 9.461, 7.89], [2.277, 10.842, 2.877], [7.275, 0.024, 1.786], [3.996, 9.956, 7.694], [3.549, 6.774, 7.485], [0.282, 4.691, 4.454], [7.595, 6.15, 0.343], [8.815, 8.703, 1.807]], "O": [[11.652, 8.31, 7.932], [4.19, 10.982, 3.706], [8.643, 1.117, 2.061], [3.186, 6.92, 0.401], [4.038, 3.827, 1.674], [7.655, 10.057, 5.26], [1.942, 3.291, 10.92], [6.001, 1.592, 1.238], [1.151, 10.032, 4.202], [2.271, 0.33, 10.662], [8.299, 11.515, 9.945], [2.227, 0.92, 4.015], [10.231, 9.454, 9.915], [2.71, 11.347, 7.511], [11.109, 0.465, 10.99], [0.452, 1.662, 8.393], [3.899, 3.188, 5.31], [8.652, 1.829, 8.036], [5.923, 5.672, 1.292], [10.598, 3.956, 3.511], [6.232, 1.55, 9.454], [5.794, 1.775, 6.655], [10.983, 5.937, 5.88], [0.579, 6.616, 3.897], [4.644, 5.556, 6.682], [4.593, 8.159, 8.586], [7.011, 5.751, 10.416], [9.492, 5.859, 0.027], [3.157, 8.448, 6.568], [9.744, 9.178, 3.388], [8.696, 8.511, 7.542], [6.388, 4.133, 8.053], [4.583, 8.861, 11.229], [8.828, 10.614, 0.79], [5.449, 3.389, 11.145], [6.282, 3.494, 3.274], [5.155, 10.816, 9.0], [2.962, 9.323, 2.01], [5.478, 8.492, 4.042], [0.421, 5.889, 0.548], [2.617, 9.538, 9.239], [7.872, 4.058, 0.878], [3.242, 6.857, 3.01], [0.807, 3.42, 5.682], [10.4, 8.418, 0.76], [7.201, 9.851, 2.495], [3.606, 3.106, 8.172], [10.198, 11.381, 7.914], [5.16, 10.393, 6.238], [10.993, 4.21, 10.128], [10.47, 9.551, 5.833], [1.298, 8.365, 11.105], [0.775, 11.256, 1.828], [1.938, 6.153, 6.728], [8.297, 7.042, 2.333], [10.619, 3.468, 7.47], [8.398, 4.462, 5.561], [7.508, 8.089, 0.165], [1.792, 4.362, 3.349], [6.224, 11.079, 0.043], [6.475, 0.271, 3.542], [0.117, 0.51, 6.04], [3.198, 0.61, 1.579], [9.58, 1.579, 5.479], [2.884, 6.416, 9.349]]}}, "structure_relaxed_by_dft": {"cubic_cell_side_angstrom": 11.383, "positions_angstrom": {"Bi": [[0.711, 7.922, 5.865], [7.799, 2.921, 4.359], [4.369, 1.159, 3.26], [7.25, 3.229, 9.59], [2.993, 4.279, 3.543], [10.862, 3.903, 0.38], [4.61, 7.574, 1.976], [8.698, 5.218, 7.181], [10.728, 6.983, 10.39], [7.974, 7.249, 4.595], [3.348, 4.444, 10.779], [4.858, 0.532, 10.374], [0.824, 3.672, 8.606], [6.374, 8.728, 9.975], [2.084, 1.576, 6.051], [1.279, 6.796, 2.013], [10.367, 10.825, 4.28], [1.117, 10.537, 8.721], [1.28, 0.867, 0.449], [7.047, 0.619, 7.1]], "Nb": [[10.083, 1.663, 6.962], [9.176, 11.09, 10.236], [5.788, 3.539, 1.364], [6.146, 9.928, 4.231], [2.93, 7.892, 10.303], [4.907, 3.581, 6.825], [9.295, 9.046, 7.597], [2.165, 10.328, 2.971], [7.416, 0.215, 1.604], [4.121, 9.722, 7.2], [3.504, 6.719, 7.155], [11.216, 4.762, 4.636], [7.618, 5.86, 0.557], [8.786, 8.593, 1.714]], "O": [[10.83, 8.356, 8.25], [4.284, 10.309, 3.421], [8.732, 1.167, 2.281], [3.157, 6.582, 0.431], [3.732, 3.643, 1.461], [7.522, 9.653, 5.419], [1.588, 3.047, 10.542], [5.971, 1.487, 1.177], [0.968, 9.642, 4.314], [2.346, 11.318, 10.241], [8.4, 1.253, 10.748], [2.349, 0.643, 4.155], [8.479, 9.313, 9.465], [2.642, 11.017, 7.154], [10.973, 11.2, 10.538], [0.235, 1.64, 8.241], [4.019, 2.537, 5.401], [8.497, 2.185, 7.918], [5.758, 5.551, 1.277], [9.914, 4.052, 3.635], [6.029, 1.576, 8.843], [6.433, 2.35, 6.038], [10.266, 6.026, 5.857], [0.63, 6.572, 4.186], [4.316, 5.319, 6.147], [4.999, 8.032, 7.534], [7.327, 5.829, 10.167], [9.533, 5.579, 0.48], [3.028, 8.247, 6.02], [9.487, 8.763, 3.431], [8.293, 7.481, 7.236], [6.358, 4.294, 7.881], [4.3, 8.897, 11.042], [8.849, 10.341, 0.694], [5.29, 3.325, 10.78], [5.904, 3.396, 3.239], [5.064, 10.454, 8.676], [2.652, 8.697, 2.161], [5.912, 8.015, 3.997], [0.745, 5.567, 11.28], [2.69, 8.882, 8.597], [7.599, 3.852, 0.886], [3.234, 6.355, 3.123], [1.316, 3.695, 5.14], [10.308, 8.082, 0.797], [7.172, 9.77, 2.426], [3.649, 3.242, 8.071], [9.451, 11.13, 8.15], [5.129, 10.618, 5.874], [10.403, 4.09, 9.635], [10.132, 9.492, 5.967], [1.15, 8.265, 10.675], [0.634, 10.78, 1.978], [1.725, 6.23, 7.112], [8.11, 6.822, 2.427], [10.343, 3.44, 6.376], [7.655, 4.978, 5.334], [7.347, 7.891, 0.393], [1.036, 4.606, 2.638], [6.522, 10.673, 11.014], [6.537, 0.419, 3.548], [11.379, 0.699, 5.791], [3.059, 0.313, 1.583], [8.852, 0.98, 5.578], [3.522, 6.423, 9.142]]}}, "run_times": ["r²SCAN response to a field in our DFT code, 8 runs (99 atoms): 32 to 41 s each on one H100.", "r²SCAN+rVV10 relaxation in our DFT code, 4 runs (99 atoms): 105 to 491 s each on 8 vCPUs (AMD EPYC, Intel Xeon).", "r²SCAN+rVV10 force constants in our DFT code, along moves proposed by the learned potential PET-MAD-S 1.6, 4 runs (99 atoms): 253 to 476 s each on 8 vCPUs (AMD EPYC, Intel Xeon)."]}